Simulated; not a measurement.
{"formula": "PrFe2Si2", "space_group": "I4/mmm", "property": "orbital make-up of the electronic states", "method": {"name": "r²SCAN, with Löwdin's projections of the states", "program": "our DFT code", "known_error": "In our tests on 61 crystals, our DFT code and VASP agreed within 0.05 eV on a centre and 1 point on a share nine times in ten, but another choice of orbitals often changes a share by 10 to 60% of itself, and typically moves a centre by 0.1 eV, or by 0.3 for an early metal's d and 0.7 for a metal's p."}, "notes": ["Our DFT code projects the states on free atoms' orbitals, made orthogonal by Löwdin's method, and our own script averages over energy, so counts and shares are approximate.", "A shell's centre is the mean energy of the middle 80% of its filled states, over all its element's atoms, and its marks are the means around their 10% and 90% points. Its count includes its share of the bonds, so a formally empty shell has one too.", "Energies are from the Fermi level, and states are counted down to −12 eV, or −17 for Pr 5d and Si 3p. A shell may have gaps between its marks, so its centre is a mean and needn't be a level. Weight in a distant band can pull a mark far out, and the centre too.", "Densities of states are of both spins, and are converged to about 5%, except beside narrow peaks and in dips. Those at the Fermi level are averaged over about 0.1 eV, so beside a steep edge they take in its tail.", "The rest of the states lies in shells that aren't named, such as most elements' outer s, or in no orbital, as between the atoms. Most metals' empty p shells aren't projected on, so their neighbours' counts and shares take in part of that weight.", "The d shell of Pr is wide enough to take in part of the neighbours' states, so its weight in the filled states and at the Fermi level can be too high.", "The remaining notes are on the crystal's structure and ground state.", "Pr is calculated as trivalent, with its 4f electrons held in the core, so their moment and levels are left out. Its PAW file is pslibrary's, regenerated with an added f projector that was set by agreement with VASP.", "r²SCAN puts the magnetic metals Cr, Fe and Co too low in energy beside many of their compounds, so one that has been made can seem unstable, most of all where that element is among its competing phases.", "r²SCAN can give a metal moments that are too large, or that the real one lacks, and can choose the wrong order."], "values": {"filled_shells": {"Pr 5d": {"electrons_per_atom": 2.5, "centre_eV": -2.62, "lower_mark_eV": -7.7, "upper_mark_eV": -0.5}, "Fe 3d": {"electrons_per_atom": 6.7, "centre_eV": -2.65, "lower_mark_eV": -4.3, "upper_mark_eV": -0.6}, "Si 3p": {"electrons_per_atom": 3.1, "centre_eV": -3.05, "lower_mark_eV": -5.7, "upper_mark_eV": -1.0}}, "states_at_the_fermi_level_per_eV_per_atom": 0.3, "mean_states_per_eV_per_atom_in_ranges_from_the_fermi_level": {"−1.5 to 0 eV": 0.78, "−0.3 to 0 eV": 0.56, "0 to 0.3 eV": 0.29, "0 to 1.5 eV": 0.64}, "shares_at_the_fermi_level_percent": {"Fe 3d": 52, "Pr 5d": 20, "Si 3p": 19, "the rest": 9}, "states_at_the_fermi_level_per_eV_per_atom_of_its_element": {"Pr 5d": 0.3, "Fe 3d": 0.39, "Si 3p": 0.14}}, "structure": {"cell": {"a": 3.986, "c": 10.545}, "sites": [["Pr", "2a", 0, 0, 0], ["Fe", "4d", 0, 0.5, 0.25], ["Si", "4e", 0, 0, 0.3811]], "relaxed_in": "r²SCAN", "starting_structure": "a measured one from the Crystallography Open Database"}, "ground_state": {"method": "r²SCAN", "program": "our DFT code", "energy_above_hull_meV_per_atom": 9, "magnetic_order_without_4f_moments": "ferromagnetic"}, "notes_on_the_results": {"notes": ["Within 1.5 eV of the Fermi level the density of states, per eV and atom and averaged over about 0.1 eV, is highest (1.16) at +1.00 eV. It stays above half of that from +0.68 to +1.38 eV. Within 1.5 eV of the Fermi level it is lowest (0.25) at +0.10 eV."]}, "run_times": {"this_property": ["Our DFT code, r²SCAN single point with density of states (5 atoms, 10×10×10 k-mesh, 18×18×18 k-mesh for the density of states, spin-polarised): 19 s on 16 vCPUs (AMD EPYC)."]}}